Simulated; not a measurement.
{"formula": "RbC6O2Br4", "space_group": "P2_12_12_1", "property": "electric field gradients and quadrupole couplings", "method": {"name": "r²SCAN", "program": "dft", "known_error": "In our tests on 74 crystals, none a known magnet or with a U, 83 quadrupole couplings lay typically 10% from the measured ones, but small ones can be far off, and in four salts with nearly degenerate d orbitals Fe's Mössbauer splittings were mostly 1.6 to 3 times too large."}, "notes": ["The gradients are for atoms at rest. Vzz is the tensor's principal value of largest size. A coupling is the size of eQVzz/h, for the isotope's tabulated quadrupole moment Q (Stone, IAEA, INDC(NDS)-0833, 2021). A site's number counts its element's sites in the structure's order.", "The gradients are those of the magnetic state, whose order, uneven filling of the orbitals or slight distortion can give a site a gradient or an asymmetry that the structure's symmetry forbids. Where it makes a site's atoms differ, the largest is given. An NQR line leaves out the hyperfine field of that order, which would split it.", "The remaining notes are on the crystal's structure and ground state.", "r²SCAN can choose the wrong magnetic order, or give one to a crystal that really has none."], "caution": "Some of these results are doubtful; see the notes after them.", "structure": {"cell": {"a": 4.439, "b": 13.962, "c": 17.449}, "sites": [["Rb", "4a", 0.2394, 0.0916, 0.3631], ["C", "4a", 0.0938, 0.5467, 0.8321], ["C", "4a", 0.096, 0.5769, 0.9065], ["C", "4a", 0.0899, 0.5596, 0.4421], ["C", "4a", 0.0965, 0.5909, 0.3679], ["C", "4a", 0.2464, 0.4602, 0.8075], ["C", "4a", 0.2434, 0.4731, 0.4667], ["O", "4a", 0.2426, 0.4321, 0.7393], ["O", "4a", 0.2372, 0.4436, 0.5345], ["Br", "4a", 0.1022, 0.2038, 0.1634], ["Br", "4a", 0.1051, 0.1168, 0.7452], ["Br", "4a", 0.1176, 0.1269, 0.9806], ["Br", "4a", 0.1129, 0.1877, 0.5614]], "relaxed_in": "r²SCAN", "starting_structure": "a measured one from the Crystallography Open Database"}, "values": {"sites": {"Rb": {"Vzz_1e21_V_per_m2": 6.0, "asymmetry": 0.44, "isotope": "87Rb", "quadrupole_coupling_size_MHz": 19.4, "highest_NQR_line_MHz": 10.0}, "C1": {"Vzz_1e21_V_per_m2": 2.83, "asymmetry": 0.81}, "C2": {"Vzz_1e21_V_per_m2": 2.96, "asymmetry": 0.73}, "C3": {"Vzz_1e21_V_per_m2": 2.68, "asymmetry": 0.87}, "C4": {"Vzz_1e21_V_per_m2": 2.78, "asymmetry": 0.8}, "C5": {"Vzz_1e21_V_per_m2": 2.3, "asymmetry": 0.19}, "C6": {"Vzz_1e21_V_per_m2": 2.28, "asymmetry": 0.2}, "O1": {"Vzz_1e21_V_per_m2": -15.6, "asymmetry": 0.32, "isotope": "17O", "quadrupole_coupling_size_MHz": 9.67, "highest_NQR_line_MHz": 2.85}, "O2": {"Vzz_1e21_V_per_m2": -15.5, "asymmetry": 0.33, "isotope": "17O", "quadrupole_coupling_size_MHz": 9.6, "highest_NQR_line_MHz": 2.82}, "Br1": {"Vzz_1e21_V_per_m2": 77.5, "asymmetry": 0.21, "Vzz_axis": "towards a neighbouring C", "isotope": "79Br", "quadrupole_coupling_size_MHz": 578, "highest_NQR_line_MHz": 291}, "Br2": {"Vzz_1e21_V_per_m2": 77.1, "asymmetry": 0.2, "Vzz_axis": "towards a neighbouring C", "isotope": "79Br", "quadrupole_coupling_size_MHz": 576, "highest_NQR_line_MHz": 290}, "Br3": {"Vzz_1e21_V_per_m2": 78.6, "asymmetry": 0.18, "Vzz_axis": "towards a neighbouring C", "isotope": "79Br", "quadrupole_coupling_size_MHz": 587, "highest_NQR_line_MHz": 295}, "Br4": {"Vzz_1e21_V_per_m2": 75.7, "asymmetry": 0.17, "Vzz_axis": "towards a neighbouring C", "isotope": "79Br", "quadrupole_coupling_size_MHz": 565, "highest_NQR_line_MHz": 284}}}, "ground_state": {"method": "r²SCAN", "program": "dft", "energy_above_hull_meV_per_atom": 343, "magnetic_order": "ferromagnetic", "kind_of_order_is_decided_in_this_method": false}, "notes_on_the_results": {"notes": ["By Löwdin's projections, Br1's p orbital along the axis of Vzz holds 1.18 electrons, and the two across it 1.93 each on average; Br2's p orbital along the axis of Vzz holds 1.18 electrons, and the two across it 1.93 each on average; Br3's p orbital along the axis of Vzz holds 1.17 electrons, and the two across it 1.93 each on average. These counts move charge from anions to cations, so they compare only between sites with like neighbours, and to about 0.03 electron. In our tests such counts followed large changes of a gradient, but not always those of about 10%.", "Where the asymmetry is near 1, Vzz's sign and axis say little.", "The remaining notes are on the crystal's structure and ground state.", "The magnetic order is undecided, since a rougher run with opposed spins, which are slight within the atomic spheres, ended near or below parallel spins and wasn't followed up.", "Where a spin is spread over several atoms, as here, the gap in r²SCAN was typically about half of HSE06's in our tests."]}, "run_times": {"this_property": ["r²SCAN single point with electric field gradients (52 atoms, 60 k-points, spin-polarised): 2.3 min on 16 vCPUs (AMD EPYC).", "r²SCAN single point (52 atoms, 60 k-points, spin-polarised): 3.5 min on 16 vCPUs (AMD EPYC).", "Together these used 93 vCPU-minutes."]}}